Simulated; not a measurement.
{"formula": "ZrCu2Ag", "space_group": "Fm-3m", "property": "relaxed structure and formation energy", "method": {"name": "r²SCAN", "program": "dft", "known_error": "On alloys and other crystals with few anions or none in our tests, it missed measured formation enthalpies by 0.05 eV per atom and volumes by 1.5% on average. Its competing phases and elements may have used any of our builds. Put on one zero, their energies agreed within 0.13 meV per atom in nine of ten, but about one magnetic run in fifty ended in another state."}, "notes": ["A learned potential took the relaxation's first steps, and DFT finished it. No distortion of lower symmetry was looked for, except any that an order of spins or orbitals brings, so the crystal may be unstable against one.", "The hull is built from a list of measured and predicted phases of these elements, in the same method. Most of those were relaxed by a learned potential and then loosely by DFT, which in a few left the potential's cell as it was.", "In our tests the cohesive energies of 22 transition metals missed by 0.4 eV per atom on average, and a compound carries its elements' errors in proportion.", "The states at the Fermi level are averaged over about 0.1 eV.", "The formation energy is relative to ω-Zr (lower in r²SCAN than its usual form), fcc Cu and fcc Ag.", "Our list of phases has no other structure of this formula, so none was compared."], "values": {"formation_energy_eV_per_atom": -0.067, "energy_above_hull_meV_per_atom": 83, "cohesive_energy_eV_per_atom": 4.15, "band_gap_eV": 0.0, "states_at_fermi_level_per_eV_per_atom": 0.67, "unenhanced_sommerfeld_coefficient_mJ_per_K2_per_mol_of_atoms": 1.58, "density_g_per_cm3": 8.77, "volume_Å3_per_atom": 15.44, "magnetic_order": "none", "dimensions_of_bonding": 3, "is_polar": false, "nearest_neighbours_Å": {"Cu–Ag": 2.72, "Zr–Cu": 2.72}, "neighbours": {"Zr": "8 Cu at 2.72 Å and 6 Ag at 3.14 Å", "Cu": "4 Ag at 2.72 Å, 4 Zr at 2.72 Å and 6 Cu at 3.14 Å", "Ag": "8 Cu at 2.72 Å and 6 Zr at 3.14 Å"}, "lowest_mixture_of_other_formulas": [{"formula": "ZrCu4Ag", "space_group": "F-43m", "share_of_atoms": 0.75, "formation_energy_eV_per_atom": -0.159, "structure_is_from": "the Materials Project"}, {"formula": "ZrAg", "space_group": "P4/nmm", "share_of_atoms": 0.25, "formation_energy_eV_per_atom": -0.123, "structure_is_from": "the Materials Project"}], "energy_above_that_mixture_meV_per_atom": 83}, "structure": {"cell": {"a": 6.275}, "sites": [["Zr", "4a", 0, 0, 0], ["Cu", "8c", 0.25, 0.25, 0.25], ["Ag", "4b", 0.5, 0.5, 0.5]], "relaxed_in": "r²SCAN", "before_relaxation": {"source": "a calculated one from the Alexandria database", "space_group": "Fm-3m", "cell": {"a": 6.345}, "sites": [["Zr", "4a", 0, 0, 0], ["Cu", "8c", 0.25, 0.25, 0.25], ["Ag", "4b", 0.5, 0.5, 0.5]]}}, "notes_on_the_results": {"notes": ["No lower state came from starting with parallel or opposed spins."]}, "run_times": {"relaxation_and_ground_state": ["The learned potential PET-MAD, first guess at the structure, which DFT may not use (4 atoms): 12 s on 4 vCPUs (AMD EPYC).", "r²SCAN single point, 7 runs: from 5 s (4 atoms, 8×8×8 k-mesh, light settings) to 18 s (8 atoms, 256 k-points, spin-polarised, light settings) on 4 vCPUs (Intel Xeon), summing to 70 s.", "r²SCAN relaxation, 2 runs (4 atoms, 4 steps): 13 s (9×9×9 k-mesh) and 16 s (15×15×15 k-mesh) on 4 vCPUs (Intel Xeon).", "r²SCAN single point with band energies (4 atoms, 9×9×9 k-mesh, bands at 132 k-points): 13 s on 4 vCPUs (Intel Xeon).", "Together these used 8.3 vCPU-minutes."]}}